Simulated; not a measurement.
{"formula": "Fe2O(BO3)", "space_group": "P2_1/c", "property": "surface energy and band edges", "of": {"face": "(0 1 1)", "termination": "O, with O at 0.61 Å, B at 0.96 Å, Fe at 1.28 Å and O at 1.73 Å beneath it as cut"}, "method": {"name": "r²SCAN+U (U = 2.5 eV on Fe) on a slab", "program": "dft"}, "notes": ["Those differ slightly, which adds to the error of any difference between the runs, and can by itself fail a check.", "The cut isn't flat, but goes round some atoms.", "The cut breaks 19.1 Fe–O (1.99 to 2.25 Å) bonds per nm², for the two new faces together.", "In the slab, the orbitals that have a U started from the crystal's own filling. The free atoms were slightly shaken. The outer ions' other fillings weren't searched, and one may lie lower.", "The slab is bare and stoichiometric. A learned potential (PET-OMat) chose its cut and starting positions, from which r²SCAN+U relaxed it.", "The remaining notes are on the crystal's structure and ground state.", "In our tests on oxides, the gap in r²SCAN with a U missed measured ones by 0.5 eV on average, and was about as often too wide as too narrow.", "r²SCAN+U can choose the wrong magnetic order, or give one to a crystal that really has none.", "With a U, an order of the d orbitals can distort a crystal far more than it really does."], "caution": "Some of these results are doubtful; see the notes after them.", "values": {"surface_energy_J_per_m2": null, "ionisation_energy_eV": null, "electron_affinity_eV": null}, "structure": {"cell": {"a": 3.13, "b": 9.356, "c": 10.026, "beta": 108.17}, "sites": [["Fe", "4e", 0.0502, 0.1027, 0.3118], ["Fe", "4e", 0.3216, 0.6177, 0.5659], ["B", "4e", 0.36, 0.1672, 0.6297], ["O", "4e", 0.1341, 0.5041, 0.3869], ["O", "4e", 0.2413, 0.2432, 0.5041], ["O", "4e", 0.3695, 0.0233, 0.6294], ["O", "4e", 0.4715, 0.2414, 0.7568]], "relaxed_in": "r²SCAN+U (U = 2.5 eV on Fe)", "starting_structure": "a calculated one from the Materials Project", "slab": {"atoms": 112, "thickness_A": 13.4, "surface_cell": {"a": 6.26, "b": 13.72, "gamma": 103.2}}}, "ground_state": {"method": "r²SCAN+U", "program": "dft", "energy_above_hull_meV_per_atom": 25, "magnetic_order": "antiferromagnetic"}, "notes_on_the_results": {"notes": ["The slab, or the cell that it's set against, may not have kept the crystal's state of spins and orbitals. So its figures are unreliable, and none is given as a value.", "The remaining notes are on the crystal's structure and ground state.", "The crystal's relaxation began in space group Pnma with 28 atoms in the primitive cell, and didn't keep that symmetry.", "The crystal lies 25 meV per atom above another structure of this formula, one from the Materials Project in space group P2_1/c too but with its atoms arranged differently.", "In rougher runs, whose k-points may differ, another magnetic order lies only 1.4 meV per Fe above the one that is given, and has a gap in r²SCAN+U that is about 0.6 eV narrower."], "on_the_method": {"known_error": "None applies, since it gives no value."}}, "run_times": {"this_property": ["The learned potential PET-OMat, first guess at the structure, which DFT may not use (56 atoms): 16 s on 4 vCPUs (Intel Xeon).", "The learned potential PET-OMat, screening and relaxations of candidate slabs, 6 runs: from 7 s (at most 96 atoms) to 14 min (at most 200 atoms, 8 faces) on 16 vCPUs, summing to 27 min.", "r²SCAN+U relaxation in a fixed cell, 10 runs (spin-polarised): from 5.9 min (56 atoms, 54 k-points, 6 steps) to 75 min (168 atoms, 12 k-points, cell with vacuum, 14 steps) on 16 vCPUs (Intel Xeon), summing to 5.0 h.", "r²SCAN+U single point, 12 runs (spin-polarised): from 23 s (56 atoms, 60 k-points) to 54 min (168 atoms, 15 k-points, cell with vacuum) on 16 vCPUs, summing to 2.2 h.", "r²SCAN+U single point with band energies, 4 runs (spin-polarised): from 18 s (56 atoms, 16 k-points, bands at 1 k-point) to 21 min (168 atoms, 15 k-points, bands at 17 k-points, cell with vacuum) on 16 vCPUs (Intel Xeon), summing to 36 min.", "r²SCAN+U relaxation in a fixed cell, with its SCF unconverged, 2 runs (112 atoms, 12 k-points, spin-polarised, cell with vacuum): 2.0 to 3.4 h each on 16 vCPUs (Intel Xeon).", "r²SCAN+U relaxation in a fixed cell, out of memory (112 atoms, 12 k-points, spin-polarised, cell with vacuum): 6 s on 32 vCPUs (AMD EPYC).", "HSE06 single point with band energies (56 atoms, 16 k-points, bands at 4 k-points, spin-polarised): 2.1 min on 32 vCPUs (AMD EPYC).", "PBEsol+U single point, 2 runs (56 atoms, 6 k-points, spin-polarised): 12 to 17 s each on 4 vCPUs (AMD EPYC).", "PBEsol+U search for the lowest filling of the orbitals (56 atoms, 6 k-points, spin-polarised, light settings): 2.5 min on 16 vCPUs (AMD EPYC).", "HSE06 single point with band energies (56 atoms, 16 k-points, bands at 4 k-points, spin-polarised): 16 min on 32 vCPUs (AMD EPYC).", "Together these used 228 vCPU-hours.", "These runs were for 6 cuts of its faces together."]}}